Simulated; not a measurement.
{"formula": "Ag3NbS4", "space_group": "P-43m", "property": "point defect", "of": {"defect": "N on S's site"}, "method": {"name": "r²SCAN+rVV10 supercell at one k-point, searched from several starting structures in PBEsol, corrected for its size, and set against HSE06's band edges", "program": "VASP 6.6.1, with our DFT code for the band edges and the permittivity, and pydefect 0.10.1 for the correction", "known_error": "Twenty-four acceptors' levels were 0.26 eV from measured ones on average, and mostly too deep; formation energies were 0.5 eV off for Schottky and Frenkel pairs, nearly all in halides, and a like calculation of neutral oxygen vacancies was 0.8 eV off."}, "notes": ["Charges from +1 to −1 were calculated, in a supercell of 48 atoms whose images lie 10.4 Å apart. There, at one mean-value k-point, away from Γ, VASP relaxed nine defect structures with PBEsol, and then, with r²SCAN+rVV10, the best at each charge that the defect held. A relaxation stops, often at its first step in the second functional, once it is predicted to gain under 4 meV more in the first or 8 meV in the second, and that gain is counted. One that runs out of steps may have up to 50 meV left. The size correction (after Kumagai and Oba) uses a static permittivity of 5.2.", "N₂ is taken as no richer than at 1000 K and 1 bar, and all else is at 0 K.", "Each charge's spin was chosen at a k-point that splits degenerate levels, and in PBEsol unless another came close there, so a higher one may be the true one. Only the nearest neighbours are listed, so longer bonds may be left out. HSE06 often makes so wide a gap too narrow, by a few tenths of an eV or, in the widest, by over 2 eV, so levels may lie further from one edge or both than is given, and one just inside the true gap may be missed. The edges' error also passes into the formation energies of charged states, and of those with a shallow or localised carrier.", "The remaining notes are on the crystal's structure and ground state.", "r²SCAN+rVV10 puts Cu's and Ag's filled d levels too high, so such a compound's gap is typically 0.6 to 1.1 eV too narrow, and can close."], "caution": "Some of these results are doubtful; see the notes after them.", "values": {"host_band_gap_eV": 2.56, "stable_charges": [1, 0, -1], "further_charges_may_be_stable": true, "transition_levels": [{"charges": "+1/0", "above_valence_band_eV": null, "below_conduction_band_eV": null}, {"charges": "0/-1", "above_valence_band_eV": null, "below_conduction_band_eV": null}], "formation_energy_with_fermi_level_at_valence_band_top_eV": {"+1": 3.68, "0": null, "-1": 4.35}, "formation_energy_with_fermi_level_in_mid_gap_eV": 3.07, "growth_for_these_energies": {"favours_the_defect": "most", "chemical_potentials_from_elements_at_0_K_eV": {"N": -1.03, "S": -0.26}, "in_equilibrium_with": ["the phases into which the crystal would decompose, in its place", "N₂ gas at 1000 K and 1 bar", "solid AgNbS₃ (structure by analogy)", "solid AgNbS₂ from OQMD"]}, "unpaired_electrons": {"+1": 2, "0": 1, "-1": 0}}, "structure": {"cell": {"a": 5.988}, "sites": [["Ag", "3c", 0, 0.5, 0.5], ["Nb", "1b", 0.5, 0.5, 0.5], ["S", "4e", 0.2741, 0.2741, 0.2741]], "relaxed_in": "r²SCAN+rVV10", "starting_structure": "a calculated one, made by putting other elements into a structure from the Materials Project or the Crystallography Open Database and relaxing it with the learned potential PET-OMat"}, "ground_state": {"method": "r²SCAN+rVV10", "program": "our DFT code", "energy_above_hull_meV_per_atom": 41, "magnetic_order": "none"}, "notes_on_the_results": {"notes": ["Aligned by the mean electrostatic potential, HSE06's valence-band top lies 0.41 eV below r²SCAN+rVV10's, and its conduction-band bottom 0.31 eV above r²SCAN+rVV10's, whose gap is 1.84 eV with the supercell's settings. Unless it is said below, a deep level stays put while those edges move, so its depth changes by that edge's shift.", "At a charge of +1 and 0 the hole has a wide orbital made of the band's own states, so that hole's energy is counted from the valence-band top, and moves with it from r²SCAN to HSE06. It isn't clear whether one of its orbitals shifts with a band edge from r²SCAN to HSE06, which leaves its acceptor level (between 0.44 and 0.85 eV above the valence-band top) unsettled.", "At a charge of −1, it has 1 Nb at 1.86 Å and 3 Ag at 2.28 Å, where S had 1 Nb at 2.34 Å and 3 Ag at 2.52 Å, and lies 0.5 Å off the site. At a charge of 0, with one unpaired electron and 49% of the atoms' spin on one N, two S and two Ag, it has 1 Nb at 1.88 Å and 3 Ag at 2.25 Å, where S had 1 Nb at 2.34 Å and 3 Ag at 2.52 Å, and lies 0.5 Å off the site. At a charge of +1, with two unpaired electrons and 47% of the atoms' spin on one N, three S and three Ag, it has 1 Nb at 1.90 Å and 3 Ag at 2.23 Å, where S had 1 Nb at 2.34 Å and 3 Ag at 2.52 Å, and lies 0.5 Å off the site.", "These energies put the crystal 41 meV per atom above its competing phases of other formulas, so it is taken as level with them, which narrows the chemical potentials' range or fixes them.", "At a charge of 0 the defect can capture an electron from the conduction-band bottom, which frees 2.12 eV. Its luminescence isn't settled, since its level (0/−1) turns on whether one of its orbitals moves with a band edge, which is in doubt, so these numbers are only for information. The atoms then move, by 1.8 amu^½ Å in mass-weighted distance, and give 0.06 eV to phonons, so the emission peaks at 2.06 eV. Of that relaxation, 0.02 eV is the correction for the cell's size, mostly for the ions' polarisation beyond it. The motion and its forces are only those within the cell. They relax too little within the cell for the phonons' energy to be told from noise, but by a classical estimate the band is 0.14 eV wide at half its height at 300 K. As it came, that energy is 43 meV, for a Huang–Rhys factor of 1.5, which is only for information. The two states' parabolas cross 16.5 eV up, which is the classical barrier to capture without light. Any error in HSE06's gap passes into these energies.", "These numbers aren't settled, and are only for information. With the Fermi level at the valence-band top, the formation energy came out at 3.91 eV at a charge of 0. Counted from the valence-band top, the runs put the level (+1/0) at 0.23 eV and the level (0/−1) at 0.44 eV."]}, "run_times": {"this_property": ["Our DFT code, r²SCAN single point, 2 runs (8 atoms): 8 s (54 k-points) and 12 s (256 k-points) on 4 vCPUs (AMD EPYC).", "Our DFT code, r²SCAN single point with band energies, 2 runs (8 atoms, 54 k-points): 11 s (bands at 19 k-points) and 13 s (bands at 13 k-points) on 4 vCPUs (AMD EPYC).", "Our DFT code, HSE06 single point with band energies (8 atoms, 54 k-points, bands at 2 k-points): 43 s on 16 vCPUs (AMD EPYC).", "Our DFT code, r²SCAN single point with band energies (8 atoms, 5×5×5 k-mesh, bands at 4 k-points): 6 s on 4 vCPUs (Intel Xeon).", "Our DFT code, r²SCAN DFPT Γ-point phonons, permittivity and Born charges with their ground state (8 atoms, 5×5×5 k-mesh, further k-points of its own for the field's response): 26 s on 16 vCPUs (AMD EPYC).", "pydefect, finite-size charge corrections, 14 runs: 2 to 4 s each on 4 vCPUs (AMD EPYC), summing to 35 s.", "Its runs, timed or not, include those on the perfect crystal, and any on an element, but not those behind its hull of competing phases."]}}